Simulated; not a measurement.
{"formula": "Ho3GaO6", "space_group": "Cmc2_1", "property": "relaxed structure and formation energy", "method": {"name": "r²SCAN", "program": "our DFT code", "known_error": "On compounds of trivalent lanthanides with 4f in the core in our tests, it missed measured volumes by 1.5% and five formation enthalpies by 0.1 eV per atom on average. Its competing phases and elements may have used any of our builds. Put on one zero, their energies agreed within 0.13 meV per atom in nine of ten, but about one magnetic run in fifty ended in another state."}, "notes": ["A learned potential took the relaxation's first steps, and DFT finished it. No distortion of lower symmetry was looked for, except any that an order of spins or orbitals brings, so the crystal may be unstable against one.", "The hull is built from a list of measured and predicted phases of these elements, in the same method. Most of those were relaxed by a learned potential and then loosely by DFT, which in a few left the potential's cell as it was.", "A label such as Ho1 counts that element's sites, in the structure's order.", "Our list of phases has no other structure of this formula, so none was compared.", "Ho is calculated as trivalent, with its 4f electrons held in the core, so their moment and levels are left out. Its PAW file is pslibrary's, regenerated with an added f projector that was set by agreement with VASP.", "Holding 4f in the core leaves false steps in formation energy from one lanthanide to the next. In our tests against measurement, and relative to La₂O₃, the sesquioxides in plain r²SCAN are bound too weakly by 0.4 eV for each Pr, 0.25 for Nd and 0.1 for Sm, and too strongly by up to 0.1 for Tb to Er and 0.2 for Tm. Gd's and Lu's, with 4f in the valence, are 0.15 and 0.2 too weak on that scale. The steps are smaller in alloys. The energy above the hull mostly cancels these steps. A frozen 4f shell overstates the lanthanides' contraction. In our r²SCAN tests against measured cells, insulators' volumes were typically 2% too large with Pr or Nd and 1 to 2% too small with Dy to Tm, against 0.5% too large with Y, La or Lu.", "The gap in r²SCAN is usually too narrow, but the 4f levels that are left out, above all Pr's and Tb's, can really lie inside a wide gap, and make the real one narrower still."], "values": {"formation_energy_eV_per_atom": -3.506, "energy_above_hull_meV_per_atom": 0, "band_gap_eV": 4.3, "gap_is_direct": false, "least_direct_gap_eV": 4.44, "density_g_per_cm3": 8.46, "volume_Å3_per_atom": 12.96, "magnetic_order_without_4f_moments": "none", "dimensions_of_bonding": 3, "is_polar": true, "nearest_neighbours_Å": {"Ga–O": 1.83, "Ho–O": 2.18}, "neighbours": {"Ho1 and Ho2": "7 O at 2.18 to 2.54 Å", "Ga": "4 O (1 at 1.83, 2 at 1.86 and 1 at 1.87 Å) [GaO₄ tetrahedron, angles 97 to 122°]", "O1 and O3": "1 Ga at 1.83 to 1.86 Å and 3 Ho at 2.25 to 2.41 Å", "O2": "1 Ga at 1.87 Å and 4 Ho (2 at 2.50 and 2 at 2.54 Å)", "O4": "4 Ho at 2.18 to 2.27 Å"}, "shortest_distances_of_other_pairs_Å": {"Ho–Ga": 3.19, "Ho–Ho": 3.39}, "lowest_mixture_of_other_formulas": [{"formula": "Ho2O3", "space_group": "Ia-3", "share_of_atoms": 0.6, "formation_energy_eV_per_atom": -3.946, "structure_is_from": "the Materials Project"}, {"formula": "Ho3Ga5O12", "space_group": "Ia-3d", "share_of_atoms": 0.4, "formation_energy_eV_per_atom": -2.847, "structure_is_from": "the Materials Project"}], "energy_above_that_mixture_meV_per_atom": 0}, "measured": ["Measured at an unlisted temperature: a = 8.845 Å, b = 11.093 Å and c = 5.403 Å (Liu et al., Journal of Solid State Chemistry 177, 1796, 2004; COD 1534060). The relaxed volume is 2.2% smaller. In the measured cell, the relaxed fractional coordinates put every atom within 0.11 Å of its measured place.", "Measured: volume 13.25 Å³/atom (diffraction)."], "structure": {"cell": {"a": 8.776, "b": 10.999, "c": 5.372}, "sites": [["Ho", "4a", 0, 0.102, 0], ["Ho", "8b", 0.1929, 0.3949, 0.0484], ["Ga", "4a", 0, 0.3067, 0.5787], ["O", "4a", 0, 0.284, 0.2409], ["O", "4a", 0, 0.4614, 0.7228], ["O", "8b", 0.1585, 0.236, 0.7585], ["O", "8b", 0.1604, 0.0169, 0.2749]], "relaxed_in": "r²SCAN", "before_relaxation": {"source": "a measured one from the Crystallography Open Database", "space_group": "Cmc2_1", "cell": {"a": 8.845, "b": 11.093, "c": 5.403}, "sites": [["Ho", "4a", 0, 0.1027, 0], ["Ho", "8b", 0.1927, 0.3946, 0.0466], ["Ga", "4a", 0, 0.3067, 0.5755], ["O", "4a", 0, 0.2856, 0.2625], ["O", "4a", 0, 0.4554, 0.7255], ["O", "8b", 0.158, 0.2367, 0.7635], ["O", "8b", 0.1628, 0.0176, 0.2775]]}}, "notes_on_the_results": {"notes": ["Through its 7 O, Ho1 shares edges with 8 Ho and 1 Ga, and corners with 2 Ho and 1 Ga. Through its 7 O, Ho2 shares a face with 1 Ho, edges with 5 Ho and 1 Ga, and corners with 5 Ho and 3 Ga. Through its 4 O, Ga shares edges with 3 Ho, and corners with 7 Ho.", "The formation energy is relative to hcp Ho (taken without spin, though weak 5d moments would lower that metal by about 20 meV per atom in r²SCAN with 4f frozen), α-Ga and O₂ molecules.", "The relaxed crystal is itself among the listed phases, one from the Materials Project, and the Materials Project or the COD lists a sample in its space group.", "No moments survive from a start with parallel spins.", "The band gap is indirect, from the zone-boundary point k = (0, 1, 0) to Γ. The least direct gap lies at Γ. Here k is in the reciprocal axes of the conventional cell."]}, "run_times": {"relaxation_and_ground_state": ["The learned potential PET-OMat, first guess at the structure, which DFT may not use (20 atoms): 9 s on 4 vCPUs (AMD EPYC).", "Our DFT code, r²SCAN single point, 2 runs (20 atoms): 27 s (48 k-points, spin-polarised) and 32 s (180 k-points) on 4 vCPUs (AMD EPYC).", "Our DFT code, r²SCAN relaxation (20 atoms, 48 k-points, 5 steps): 12 s on 16 vCPUs (AMD EPYC).", "Our DFT code, r²SCAN single point with band energies (20 atoms, 48 k-points, bands at 67 k-points): 15 s on 16 vCPUs (AMD EPYC).", "Our DFT code, r²SCAN single point with band energies (20 atoms, 48 k-points, bands at 16 k-points): 19 s on 4 vCPUs (AMD EPYC).", "Together these used 13 vCPU-minutes."]}}